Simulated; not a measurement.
{"property": "migration barrier of a dopant or an impurity", "host": "ZnS", "host_structure": "zinc-blende", "guest": "Mn", "defect": "interstitial Mn", "charge": 2, "unpaired_electrons": 5, "choice_of_charge": "A rough first look in r²SCAN tried the charges +3, +2, +1 and 0, and set aside +3, for which it had no lowest form that held its carriers. This one was taken as the lowest of the rest over part of the gap. It needn't be the stable one at a given Fermi level.", "definition": "The highest point of the lowest path that was found on which the guest can travel without end in at least one direction, counted from the defect's lowest form (a form is a relaxed local minimum), at a fixed charge and spin. As for diffusion in equilibrium, the path needn't pass through that form, though a guest that starts there has to get out of it first. The guest may take a host atom's site while that atom stays beside it (within 3.3 Å for the lowest form, unless the path has a lower one, and about 4.7 Å on the way, or 0.3 Å more in the larger cell). It leaves out the energy to form the defect, and any trapping at others.", "method": "Plane-wave PAW DFT in our DFT code, on the host's r²SCAN lattice, with the supercell fixed and all atoms free. Forms were relaxed from many starts and joined by climbing-image elastic bands, in r²SCAN at 420 eV, in 64 sites with 2×2×2 k-points. The search then went on from its low forms and hops in 216 sites with one mean-value k-point. In all it took 76 relaxations and 41 bands in r²SCAN. r²SCAN's barrier is from single points on the deciding structures, at 520 eV with 2×2×2 k-points. HSE06's adds to each of those the change from r²SCAN to HSE06 in the 64-site cell, where both relaxed the forms and the bands. HSE06 had no search of its own. The number of unpaired electrons was held, and a path on which it changes could be lower. A charged cell has a uniform background, and no correction, which would nearly cancel in a barrier. There is no zero-point, thermal, spin–orbit or added dispersion term.", "known_errors": "Against measured barriers of interstitials, r²SCAN missed 13 in covalent semiconductors, mostly silicon, by 0.11 eV on average (at worst 0.75 too low); 5 of H, Li and He in TiO₂, SnO₂ and In₂O₃ by 0.42 eV on average (at worst 1.15 too low); and 10 loosely measured ones, most in nitrides, by 0.43 eV on average (at worst 1.15 too low). HSE06 did about as well. None was of a halogen or in HfO₂, ZrO₂ or Al₂O₃, and a measured barrier can include trapping or be along a harder direction. The search can miss a lower form or path. A second one, with other random starts and twice the effort, moved 3 of 97 barriers by over 0.1 eV. VASP, on the same structures, came within 0.02 eV of 18 r²SCAN barriers of closed-shell defects in hosts with a gap, on average, and 0.11 at worst.", "migration_barrier_eV": {"r2SCAN": 0.82, "HSE06": 0.86}, "r2SCAN_barrier_is_for_travel": "in all three dimensions", "directions": {"about": "These are r²SCAN's as relaxed, and those by extent count from form A. Directions and planes are in the conventional cell, and stand for their equivalents, which together may span more dimensions than one path does. All but the lowest had a lighter search, and so are upper bounds.", "r2SCAN_barriers_by_extent_of_travel_eV": {"in all three dimensions": 0.82}}, "path": {"about": "Structures and energies here are r²SCAN's as relaxed, before the final single points, and energies count from form A. A letter stands for all of a form's copies by symmetry, and a hop may be taken either way. Up to five of the lowest forms are listed, with those on the path. Other atoms than those named may lie well off their sites.", "forms": {"A": {"r2SCAN_energy_eV": 0.0, "is": "Mn between the sites. Nearest to the guest are 4 S at 2.36 Å and 6 Zn at 2.88 Å."}, "B": {"r2SCAN_energy_eV": 0.31, "is": "Mn on a site of Zn, with a displaced Zn atom 2.9 Å from it. Nearest to the guest are 4 S at 2.34 to 2.48 Å and 1 Zn at 2.87 Å."}, "C": {"r2SCAN_energy_eV": 0.4, "is": "Mn between the sites. Nearest to the guest are 4 Zn at 2.63 Å and 6 S at 2.64 Å."}, "D": {"r2SCAN_energy_eV": 0.94, "is": "Mn on a site of Zn, with a displaced Zn atom 2.7 Å from it. Nearest to the guest are 4 S at 2.29 to 2.44 Å and 1 Zn at 2.66 Å."}}, "hops": [{"hop": 1, "between": ["A", "C"], "largest_moves": "Mn by 2.3 Å", "r2SCAN_energies_along_it_eV": [0.0, 0.38, 0.82, 0.72, 0.48, 0.4], "is_the_highest": true}], "a_sequence_of_hops_that_repeats": [1, 1], "at_the_highest_saddle": "Nearest to the guest are 3 S at 2.30 Å and 3 Zn at 2.60 Å."}, "r2SCAN_as_relaxed_by_sites_in_the_supercell_eV": {"64": 0.81, "216": 0.82, "64, for the larger cell's form and saddle": 0.81}, "structures": {"about": "The cells are the host's r²SCAN ones. The atoms are those within 4.5 Å of the guest, in Å from it, as r²SCAN relaxed them. The saddle needn't lie beside the lowest form.", "space_group": "F-43m (216)", "conventional_cell_ang": [[5.389, 0.0, 0.0], [0.0, 5.389, 0.0], [0.0, 0.0, 5.389]], "supercell_ang": [[0.0, -16.167, 0.0], [-16.167, 0.0, 0.0], [0.0, 0.0, -16.167]], "lowest_form": ["Mn 0.00 0.00 0.00", "S 1.36 1.36 -1.36", "S -1.36 1.36 1.36", "S 1.36 -1.36 1.36", "S -1.36 -1.36 -1.36", "Zn 0.00 2.88 0.00", "Zn 0.00 0.00 2.88", "Zn 2.88 0.00 0.00", "Zn 0.00 -2.88 0.00", "Zn 0.00 0.00 -2.88", "Zn -2.88 0.00 0.00"], "highest_saddle": ["Mn 0.00 0.00 0.00", "S 0.68 2.09 -0.68", "S -2.09 -0.68 -0.68", "S 0.68 -0.68 2.09", "Zn 2.35 0.79 0.78", "Zn -0.79 -2.35 0.78", "Zn -0.79 0.79 -2.36", "Zn 2.02 -2.02 -2.02", "S -2.02 2.02 2.02", "S 0.66 -0.66 -3.37", "S 3.37 -0.66 -0.66", "S 0.66 -3.37 -0.66", "Zn -0.72 0.72 3.46", "Zn -0.72 3.46 0.72", "Zn -3.46 0.72 0.72"]}, "warnings_in_any_run_including_those_set_aside": {"cutoff_below_recommended": "The cutoff of 420 eV is below the recommended 500 eV.", "neb_end_point": "The first end point is at least 0.381 eV higher than another geometry on the same side of the energy maximum, so the barrier from this end point is underestimated."}, "run_times": ["a first look at one charge, with several r²SCAN relaxations side by side, in our DFT code (65 atoms): 1,621 s on 16 vCPUs (AMD EPYC).", "a stretch of the search, which is many r²SCAN relaxations and elastic bands, in our DFT code, 3 runs (65 atoms): 6,027 to 6,391 s each on 16 vCPUs (AMD EPYC).", "r²SCAN single point, in our DFT code, 2 runs (65 atoms): 137 to 167 s each on 16 vCPUs (AMD EPYC).", "a stretch of the search, which is many r²SCAN relaxations and elastic bands, in our DFT code (217 atoms): 3,228 s on 32 vCPUs (AMD EPYC).", "r²SCAN single point, at the higher cutoff and on the finer mesh, in our DFT code, 2 runs (217 atoms): 635 to 908 s each on 16 vCPUs (AMD EPYC).", "relaxations in r²SCAN and then in HSE06, in our DFT code (65 atoms): 349 s on 16 vCPUs (AMD EPYC).", "elastic bands in r²SCAN and then in HSE06, with their ends' relaxations, in our DFT code (65 atoms): 1,354 s on 16 vCPUs (AMD EPYC).", "HSE06 single point, in our DFT code (65 atoms): 267 s on 16 vCPUs (AMD EPYC)."]}